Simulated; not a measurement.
{"formula": "Zr2CuC", "space_group": "Cmcm", "property": "relaxed structure and formation energy", "method": {"name": "r²SCAN", "program": "dft", "known_error": "On alloys and other crystals with few anions or none in our tests, it missed measured formation enthalpies by 0.05 eV per atom and volumes by 1.5% on average. Its competing phases and elements may have used any of our builds. Put on one zero, their energies agreed within 0.13 meV per atom in nine of ten, but about one magnetic run in fifty ended in another state."}, "notes": ["The hull is built from a list of measured and predicted phases of these elements, in the same method. Most of those were relaxed by a learned potential and then loosely by DFT, which in a few left the potential's cell as it was.", "In our tests the cohesive energies of 22 transition metals missed by 0.4 eV per atom on average, and a compound carries its elements' errors in proportion.", "The states at the Fermi level are averaged over about 0.1 eV.", "A label such as Zr1 counts that element's sites, in the structure's order.", "The formation energy is relative to ω-Zr (lower in r²SCAN than its usual form), fcc Cu and graphite.", "Our list of phases has no other structure of this formula, so none was compared."], "structure": {"cell": {"a": 3.285, "b": 16.469, "c": 4.607}, "sites": [["Zr", "4c", 0, 0.0956, 0.25], ["Zr", "4c", 0, 0.2918, 0.25], ["Cu", "4c", 0, 0.4602, 0.25], ["C", "4c", 0, 0.6936, 0.25]], "relaxed_in": "r²SCAN", "before_relaxation": {"source": "a guess, made by putting other elements into a known structure and scaling its cell", "space_group": "Cmcm", "cell": {"a": 3.248, "b": 17.436, "c": 4.646}, "sites": [["Zr", "4c", 0, 0.1079, 0.25], ["Zr", "4c", 0, 0.2886, 0.25], ["Cu", "4c", 0, 0.4567, 0.25], ["C", "4c", 0, 0.6967, 0.25]]}}, "values": {"formation_energy_eV_per_atom": -0.575, "energy_above_hull_meV_per_atom": 46, "cohesive_energy_eV_per_atom": 6.3, "band_gap_eV": 0.0, "states_at_fermi_level_per_eV_per_atom": 0.6, "unenhanced_sommerfeld_coefficient_mJ_per_K2_per_mol_of_atoms": 1.42, "density_g_per_cm3": 6.88, "volume_Å3_per_atom": 15.58, "magnetic_order": "none", "dimensions_of_bonding": 3, "is_polar": false, "nearest_neighbours_Å": {"Zr–C": 2.3, "Cu–Cu": 2.65}, "neighbours": {"Zr1": "2 C at 2.30 Å (91° apart), 6 Cu (2 at 2.77 and 4 at 2.97 Å) and 7 Zr (1 at 3.23, 2 at 3.29 and 4 at 3.38 Å)", "Zr2": "4 C (2 at 2.31 and 2 at 2.32 Å), 1 Cu at 2.77 Å and 11 Zr at 3.15 to 3.38 Å", "Cu": "4 Cu (2 at 2.65 and 2 at 3.29 Å) and 7 Zr (3 at 2.77 and 4 at 2.97 Å)", "C": "6 Zr (2 at 2.30, 2 at 2.31 and 2 at 2.32 Å) [CZr₆ octahedron, angles 86 to 94°]"}, "lowest_mixture_of_other_formulas": [{"formula": "Zr3C2", "space_group": "Fddd", "share_of_atoms": 0.625, "formation_energy_eV_per_atom": -0.885, "structure_is_from": "OQMD"}, {"formula": "Zr3Cu8", "space_group": "Pnma", "share_of_atoms": 0.211, "formation_energy_eV_per_atom": -0.181, "structure_is_from": "the Materials Project"}, {"formula": "Zr7Cu10", "space_group": "Cmce", "share_of_atoms": 0.164, "formation_energy_eV_per_atom": -0.183, "structure_is_from": "the Materials Project"}], "energy_above_that_mixture_meV_per_atom": 46}, "notes_on_the_results": {"notes": ["DFT reaches this structure both by itself and after a learned potential has taken the relaxation's first steps. No distortion of lower symmetry was looked for, except any that an order of spins or orbitals brings, so the crystal may be unstable against one.", "Through its 2 C, Zr1 shares an edge with 1 Zr, and corners with 8 Zr (Zr–C–Zr 91 to 180°). Through its 4 C, Zr2 shares edges with 5 Zr, and corners with 10 Zr (Zr–C–Zr 91 to 180°). That count leaves out Cu.", "No lower state came from starting with parallel or opposed spins."]}, "run_times": {"relaxation_and_ground_state": ["The learned potential PET-MAD, first guess at the structure, which DFT may not use (8 atoms): 13 s on 4 vCPUs (AMD EPYC).", "r²SCAN single point, 10 runs (8 atoms): from 10 s (336 k-points, light settings) to 25 s (336 k-points, spin-polarised, light settings) on 4 vCPUs (AMD EPYC), summing to 2.9 min.", "r²SCAN single point, 2 runs (16 atoms, 168 k-points, spin-polarised, light settings): 17 to 19 s each on 16 vCPUs (AMD EPYC).", "r²SCAN relaxation, 2 runs (8 atoms): 9 s (336 k-points, 5 steps) and 13 s (720 k-points, 4 steps) on 16 vCPUs (AMD EPYC).", "r²SCAN relaxation (8 atoms, 120 k-points, 5 steps): 16 s on 4 vCPUs (AMD EPYC).", "r²SCAN single point with band energies (8 atoms, 384 k-points, bands at 291 k-points): 11 s on 16 vCPUs (AMD EPYC).", "Together these used 32 vCPU-minutes."]}}